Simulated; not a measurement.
{"property": "binding energies and charge levels of a defect pair", "host": "β-Ga₂O₃", "formula": "Ga2O3", "space_group": "C2/m", "defect": "F on a site of O next to S on a site of O", "symbol": "F_O–S_O", "method": "The defects' values and the gaps are calculated by DFT, and not measured. The main ones are the hybrid HSE06's, with PBE0's and r²SCAN's beside them where those were obtained. The program is the DFT code, a plane-wave PAW code, at 420 eV, with one mean-value k-point in each supercell. In every functional the cell is held at r²SCAN's lattice, and the host's sites and the distances between them are r²SCAN's. At each charge r²SCAN relaxed many starts in the small cell (sites, bonds made or broken, spins and random moves), and the best of those in the main cell. HSE06 then relaxed the best few at the charges that might be stable, with further starts where a carrier might settle on one atom. PBE0, whose gap is wider, relaxed HSE06's lowest states again. Charged cells have Kumagai and Oba's correction (Phys. Rev. B 89, 195205), by our own code, with the static permittivity. Band edges are the perfect crystal's in the same functional, a hybrid's from a coarse mesh plus r²SCAN's change to a fine one, and they aren't shifted to the measured gap. As a check of the size, r²SCAN's lowest structures were relaxed again in the large cell. There is no spin–orbit coupling, dispersion term or vibrational energy. Each run's spin is collinear and fixed. Open shells with no net spin were tried only on dangling bonds in a covalent crystal, or where some moments had turned over by themselves. Holes on separate anions were mostly tried only with parallel spins, so their net spin is undecided.", "known_error": "Against 60 measured levels of pairs, most of them in Si and none a deep one in an oxide, this method's HSE06 missed by 0.09 eV on average and by at most 0.42, so close levels or spins may be in the wrong order, and 14 of the 60 came out metastable or at or beyond a band's edge. Against 18 measured binding energies HSE06 missed by 0.21 eV on average and by at most 0.74, nearly always binding too strongly. Other functionals' values weren't checked against measurements. Levels in wide-gap oxides and nitrides are probably less sure, since they move with the share of exact exchange. The large cell moved about 95% of r²SCAN's levels and bindings by 0.09 eV or less, though it tends to move a layered host's further. Searching 61 defects again, with three times the random moves, found a lower state in HSE06 for 5 of them, by 0.2 to 0.5 eV, and at 7 of 183 stable charges.", "definitions": "The two parts are nearest neighbours of their kinds of site, and an interstitial lies beside its partner or on an atom beside it. A binding energy is the separate parts' energy less the pair's, so it's positive where they attract. At a fixed charge the parts share it in the cheapest way that their counted states allow, which may leave a hole (h⁺) or an electron (e⁻) to the crystal. At a given Fermi level each has its own stable charge, and electrons come and go at that level. A neutral defect is the lowest of its neutral state and its charged ones with their carriers given to the crystal, at the band's edge or self-trapped. Each charge has the lowest sites, shape and spin that were found for it, so a level may join states on unlike sites. Levels are thermodynamic. Stable charges, structures and unlabelled values are HSE06's. A level at or just beyond an edge is of a localised state, and may lie inside the real gap, above all where HSE06's is too narrow. Another functional's values are for the same charges, from its own valence band, and may lie outside its own gap. They're left out where no such state was obtained in it, or its lowest isn't counted. A state isn't counted if a carrier has over 30% of its weight spread on the far half of the atoms, so shallow, hydrogen-like levels are missing, and such a donor or acceptor shows as charged across the gap. Nor is one in which the host breaks down at an extreme charge, by joining its anions with more holes than the parts bring or by further atoms leaving their sites, though most that have a milder charge's shape do count, as do most pairs with v_O at +2. Such states weren't searched in full. A state's energy is its cell's less the perfect cell's, with its electrons exchanged at the valence band's top and no reservoir for its atoms. Its nearest atoms are in Å from its middle. An atom's moment is the spin in its share of the cell, which can be a neighbour's dangling bond's. A small v is a vacancy.", "notes_with_values_in_HSE06_unless_they_name_another_method": ["Some of these results are doubtful; see the notes after them."], "band_gap_eV": {"HSE06": 4.18, "PBE0": 4.9, "r2SCAN": 3.03}, "binding_energies": {"at_fixed_charge": [{"reaction": "F_O(+1) + S_O(+4) → F_O–S_O(+5)", "binding_eV": {"HSE06": -0.98, "PBE0": -0.98, "r2SCAN": -1.02, "r2SCAN_in_the_large_cell": -1.04}}, {"reaction": "F_O(+1) + S_O(+2) → F_O–S_O(+3)", "binding_eV": {"HSE06": -0.5, "PBE0": -0.5, "r2SCAN": -0.5, "r2SCAN_in_the_large_cell": -0.53}}, {"reaction": "F_O(+1) + S_O(0) → F_O–S_O(+1)", "binding_eV": {"HSE06": 0.11, "PBE0": 0.11, "r2SCAN": 0.12, "r2SCAN_in_the_large_cell": 0.12}}], "by_fermi_level_in_HSE06": [{"fermi_level": "the host's own trapped hole's", "reaction": "F_O(+1) + S_O(+4) → F_O–S_O(+5)", "doubt": "Undecided, since in HSE06 it would move by -0.9 eV with the rearranged states that aren't counted.", "binding_eV": {"HSE06": -0.98}}, {"fermi_level": "mid-gap", "reaction": "F_O(+1) + S_O(0) → F_O–S_O(+1)", "binding_eV": {"HSE06": 0.11}}, {"fermi_level": "the conduction band's bottom", "reaction": "F_O(+1) + S_O(0) → F_O–S_O(+1)", "binding_eV": {"HSE06": 0.11}}], "between_neutral_defects_in_HSE06": {"binding_eV": {"HSE06": 0.11}, "with_their_carriers_in_the_crystal": ["F_O–S_O(+1)", "F_O(+1)"]}, "further_apart_in_r2SCAN": {"charge": 1, "about": "Some pairings beyond nearest neighbours, on the nearest pair's kinds of site, each relaxed once at its spin, with no search. A negative energy means that it's bound more strongly.", "pairings": [{"sites_apart_Å": 3.92, "energy_above_the_nearest_pair_eV": {"r2SCAN": 0.15}}]}}, "stable_charges_in_HSE06": [5, 3, 1], "charge_transition_levels": [{"transition": "(+5/+3)", "above_valence_band_eV": {"HSE06": 0.94, "PBE0": 1.32, "r2SCAN": -0.01, "r2SCAN_in_the_large_cell": 0.01}, "below_conduction_band_in_HSE06_eV": 3.24}, {"transition": "(+3/+1)", "above_valence_band_eV": {"HSE06": 1.25, "PBE0": 1.63, "r2SCAN": 0.33, "r2SCAN_in_the_large_cell": 0.31}, "below_conduction_band_in_HSE06_eV": 2.94}], "levels_of_metastable_charges_between": [{"transition": "(+5/+4)", "above_valence_band_eV": {"HSE06": 1.57, "r2SCAN": 0.42}, "below_conduction_band_in_HSE06_eV": 2.61}, {"transition": "(+4/+3)", "above_valence_band_eV": {"HSE06": 0.31, "r2SCAN": -0.44}, "below_conduction_band_in_HSE06_eV": 3.87}, {"transition": "(+3/+2)", "above_valence_band_eV": {"HSE06": 1.81, "r2SCAN": 0.66}, "below_conduction_band_in_HSE06_eV": 2.37}, {"transition": "(+2/+1)", "above_valence_band_eV": {"HSE06": 0.68, "r2SCAN": -0.01}, "below_conduction_band_in_HSE06_eV": 3.5}], "parts_alone": {"F_O": {"stable_charges_in_HSE06": [1], "charge_transition_levels": []}, "S_O": {"stable_charges_in_HSE06": [4, 2, 0], "charge_transition_levels": [{"transition": "(+4/+2)", "above_valence_band_eV": {"HSE06": 1.18, "PBE0": 1.57, "r2SCAN": 0.25, "r2SCAN_in_the_large_cell": 0.26}, "below_conduction_band_in_HSE06_eV": 3.0}, {"transition": "(+2/0)", "above_valence_band_eV": {"HSE06": 1.55, "PBE0": 1.94, "r2SCAN": 0.64, "r2SCAN_in_the_large_cell": 0.64}, "below_conduction_band_in_HSE06_eV": 2.63}], "levels_of_metastable_charges_between": [{"transition": "(+4/+3)", "above_valence_band_eV": {"HSE06": 1.83, "r2SCAN": 0.7}, "below_conduction_band_in_HSE06_eV": 2.35}, {"transition": "(+3/+2)", "above_valence_band_eV": {"HSE06": 0.53, "r2SCAN": -0.2}, "below_conduction_band_in_HSE06_eV": 3.65}, {"transition": "(+2/+1)", "above_valence_band_eV": {"HSE06": 2.06, "PBE0": 2.45, "r2SCAN": 0.9, "r2SCAN_in_the_large_cell": 0.9}, "below_conduction_band_in_HSE06_eV": 2.13}, {"transition": "(+1/0)", "above_valence_band_eV": {"HSE06": 1.05, "PBE0": 1.43, "r2SCAN": 0.38, "r2SCAN_in_the_large_cell": 0.38}, "below_conduction_band_in_HSE06_eV": 3.14}]}}, "states": [{"method": "HSE06", "charge": 5, "stable_for_fermi_levels_eV": [0.0, 0.94], "net_spin_μB": 0, "structure": "One O lies between the sites, with 1 S at 1.56 Å and 1 Ga at 1.93 Å. One F lies on a 3-fold site of O, with 2 Ga at 1.89 to 2.03 Å. One S lies 0.65 Å from a 3-fold site of O, with 2 O at 1.56 Å and 2 Ga at 2.35 to 2.39 Å. A 4-fold site of O is empty, 1.38 Å from the O, 3.06 Å from the F and 2.83 Å from the S. Of the host's other atoms, these have drawn together: Ga–O from 3.30 to 2.09 Å and Ga–Ga from 3.62 to 2.79 Å. Of the host's other atoms, these have drawn apart: Ga–O from 1.94 to 3.15 Å.", "energy_eV": {"HSE06": -583.252}, "of_which_Kumagai_Oba_correction_eV": 3.651, "nearest_atoms": ["O 0.18 -0.37 0.15", "F -0.79 1.85 -0.70", "S -0.17 -1.60 -0.74", "O 1.13 -2.33 -1.19", "Ga -1.25 1.70 -2.53", "Ga -1.45 0.10 1.09", "Ga -1.12 3.32 0.66", "Ga 0.63 1.82 2.83", "Ga -1.31 -1.35 -2.77", "Ga -1.18 -3.13 0.80", "Ga 0.59 -1.58 2.97", "O 0.33 0.14 3.75", "O -1.23 1.65 2.05", "O -1.28 -1.45 2.12", "O 1.78 0.15 -1.96", "Ga 2.91 0.11 -0.56"], "next_state_found": {"method": "HSE06", "higher_by_eV": {"HSE06": 0.04}, "net_spin_μB": 0, "structure": "One F lies on a 3-fold site of O, with 3 Ga at 1.92 to 2.24 Å. One S lies between the sites, with 2 O at 1.58 to 1.59 Å and 1 Ga at 2.34 Å. A 3-fold site of O is empty, 3.00 Å from the F and 1.16 Å from the S. Those two atoms are 3.22 Å apart. Of the host's other atoms, these have drawn apart: O–Ga from 1.94 to 2.76 Å and Ga–O from 1.94 to 2.75 Å."}}, {"method": "HSE06", "charge": 4, "stable_for_fermi_levels_eV": null, "net_spin_μB": 1, "structure": "One F lies on a 3-fold site of O, with 3 Ga at 1.91 to 2.24 Å. One S lies 0.81 Å from a 3-fold site of O, with 1 O at 1.57 Å and 2 Ga at 2.36 to 2.50 Å. Those two atoms are 3.43 Å apart. Of the host's other atoms, these have drawn apart: O–Ga from 1.94 to 2.92 Å. Its largest moments, in μB, are 0.59 on S and 0.18 on O.", "energy_eV": {"HSE06": -581.681}, "of_which_Kumagai_Oba_correction_eV": 2.464}, {"method": "HSE06", "charge": 3, "stable_for_fermi_levels_eV": [0.94, 1.25], "net_spin_μB": 0, "structure": "One F lies on a 3-fold site of O, with 3 Ga at 1.92 to 2.22 Å. One S lies 0.63 Å from a 3-fold site of O, with 1 O at 1.66 Å and 3 Ga at 2.25 to 2.67 Å. Those two atoms are 3.32 Å apart. Of the host's other atoms, these have drawn apart: O–Ga from 1.94 to 2.99 Å.", "energy_eV": {"HSE06": -581.37}, "of_which_Kumagai_Oba_correction_eV": 1.428, "nearest_atoms": ["F 0.25 -1.64 -0.10", "S -0.25 1.64 0.10", "O -1.66 2.38 0.57", "Ga 0.76 -1.62 1.75", "Ga 0.64 -3.30 -1.50", "Ga 0.64 -0.14 -1.69", "Ga 0.89 1.46 2.03", "Ga 0.65 3.12 -1.50"], "next_state_found": {"method": "HSE06", "higher_by_eV": {"HSE06": 0.08}, "net_spin_μB": 0, "structure": "One F lies on a 3-fold site of O, with 3 Ga at 1.94 to 2.23 Å. One S lies 0.70 Å from a 3-fold site of O, with 1 O at 1.67 Å and 3 Ga at 2.25 to 2.72 Å. Those two atoms are 2.78 Å apart. Of the host's other atoms, these have drawn apart: Ga–O from 1.94 to 2.97 Å."}}, {"method": "HSE06", "charge": 2, "stable_for_fermi_levels_eV": null, "net_spin_μB": 1, "structure": "One S lies 0.48 Å from a 3-fold site of O, with 3 Ga at 2.23 to 2.50 Å and 3 O at 2.51 to 2.86 Å. One F lies on a 3-fold site of O, with 3 Ga at 1.91 to 2.30 Å. Those two atoms are 3.03 Å apart. Its largest moments, in μB, are 0.54 on S and 0.29 on O.", "energy_eV": {"HSE06": -579.557}, "of_which_Kumagai_Oba_correction_eV": 0.723}, {"method": "HSE06", "charge": 1, "stable_for_fermi_levels_eV": [1.25, 4.18], "net_spin_μB": 0, "structure": "One S lies 0.47 Å from a 3-fold site of O, with 3 Ga at 2.19 to 2.31 Å, 1 F at 2.81 Å and 2 O at 2.82 Å. One F lies on a 3-fold site of O, with 3 Ga at 1.95 to 2.24 Å. Those two atoms are 2.81 Å apart.", "energy_eV": {"HSE06": -578.876}, "of_which_Kumagai_Oba_correction_eV": 0.21, "nearest_atoms": ["S -1.04 0.78 0.53", "F 1.04 -0.78 -0.53", "Ga 1.40 -0.69 1.38", "Ga 1.31 -2.33 -1.87", "Ga -2.04 0.82 -1.41", "Ga 1.33 0.95 -1.93", "Ga -1.90 -0.82 1.92", "Ga -1.86 2.44 1.90", "O 1.46 -0.69 -3.12"], "next_state_found": {"method": "HSE06", "higher_by_eV": {"HSE06": 0.05}, "net_spin_μB": 0, "structure": "One F lies on a 3-fold site of O, with 3 Ga at 1.91 to 2.33 Å. One S lies 0.41 Å from a 3-fold site of O, with 3 Ga at 2.19 to 2.30 Å and 2 O at 2.78 to 2.83 Å. Those two atoms are 3.13 Å apart."}}], "search": {"charges_tried": [-1, 0, 1, 2, 3, 4, 5, 6, 7], "r2SCAN_relaxations_in_the_small_cell": 544, "r2SCAN_relaxations_in_the_main_cell": 66, "HSE06_relaxations": 27}, "host_crystal": {"lattice": "relaxed in r²SCAN", "primitive_cell_Å": ["0.0000 3.0389 0.0000", "-1.3883 0.0000 5.6397", "6.1273 -1.5195 0.0024"], "atoms_Å": ["Ga 0.7000 0.0000 1.6630", "Ga 4.0390 1.5195 3.9792", "Ga 3.9246 0.0000 1.0480", "Ga 0.8144 1.5195 4.5941", "O 1.1667 0.0000 3.4363", "O 3.5723 1.5195 2.2059", "O 2.0360 0.0000 0.3591", "O 2.7030 1.5195 5.2830", "O 5.0319 0.0000 4.2674", "O -0.2929 1.5195 1.3748"], "static_permittivity_in_r2SCAN_xx_yy_zz": [10.2, 10.4, 12.2], "supercells": {"small": {"atoms": 80, "nearest_image_Å": 9.5}, "main": {"atoms": 170, "nearest_image_Å": 12.6, "matrix": [[-2, -2, -1], [-4, 1, 0], [1, -1, -2]], "k_point": [0.23, -0.188, -0.083]}, "large": {"atoms": 340, "nearest_image_Å": 16.3}}}, "notes_on_the_results": {"notes_with_values_in_HSE06_unless_they_name_another_method": ["F_O–S_O(+5) has more of the host's atoms off their sites than at +1, so its further carriers may be held by the rearranged host as much as by the defect.", "F_O–S_O(+5) has a charge correction of 3.7 eV, so its energy is less sure.", "F_O–S_O(+5) fits a point charge poorly, so its correction may be off by 0.3 eV, by a rough estimate.", "F_O–S_O(+7) has a state in which atoms of the host have joined or left their sites, which isn't counted, whether the host or a guest holds the further holes. It would lie under the less positive charges for a Fermi level below 0.95 eV.", "S_O(+4) has a charge correction of 2.5 eV, so its energy is less sure.", "S_O(+4) has a state in which atoms of the host have joined or left their sites, which isn't counted, whether the host or a guest holds the further holes. It would lie under the less positive charges for a Fermi level below 1.31 eV. The state that is given lies 0.26 eV above it.", "S_O(+5) has a state in which atoms of the host have joined or left their sites, which isn't counted, whether the host or a guest holds the further holes. It would lie under the less positive charges for a Fermi level below 1.03 eV.", "S_O(+6) has a state in which atoms of the host have joined or left their sites, which isn't counted, whether the host or a guest holds the further holes. It would lie under the less positive charges for a Fermi level below 1.29 eV.", "In HSE06 the host traps a hole by itself, 0.24 eV from the band's edge, so a further one that a defect holds no more than 0.05 eV deeper isn't counted."]}, "run_times": ["search of many r²SCAN relaxations, four at a time, in the small cell, 12 runs (80 atoms): 794 to 1,373 s each on 16 vCPUs (AMD EPYC).", "r²SCAN relaxation, in the main cell, 68 runs: 52 to 396 s each on 8 vCPUs (AMD EPYC, Intel Xeon).", "HSE06 band edges, in the primitive cell (10 atoms): 16 s on 32 vCPUs (AMD EPYC).", "r²SCAN band edges, in the primitive cell, 2 runs (10 atoms): 4 to 44 s each on 32 vCPUs (AMD EPYC).", "HSE06 relaxation, in the main cell, 28 runs: 7 to 24 s each on one H100.", "r²SCAN relaxation, in the large cell: 58 s on 32 vCPUs (AMD EPYC).", "r²SCAN relaxation, in the large cell, 3 runs: 7 to 8 s each on one H100.", "PBE0 relaxation, in the main cell, 4 runs: 6 to 7 s each on one H100.", "PBE0 band edges, in the primitive cell (10 atoms): 13 s on 32 vCPUs (AMD EPYC)."]}